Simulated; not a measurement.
{"formula": "Sr2ScSbO6", "space_group": "I4/m", "property": "electric field gradients and quadrupole couplings", "method": {"name": "r²SCAN", "program": "dft", "known_error": "In our tests on 74 crystals, 83 quadrupole couplings of various elements lay typically 10% from the measured ones, and within 25% four times in five, though small ones can be far off."}, "notes": ["The gradients are for atoms at rest. Vzz is the tensor's principal value of largest size. A coupling is the size of eQVzz/h, for the isotope's tabulated quadrupole moment Q (Stone, IAEA, INDC(NDS)-0833, 2021). A site's number counts its element's sites in the structure's order.", "Spin–orbit coupling is left out, which can move the gradients at and beside Sb. In our tests it moved some heavy elements' by next to nothing, and Bi's in Bi₂Se₃ by over half.", "The remaining notes are on the crystal's structure and ground state.", "The gap in r²SCAN is typically 20 to 30% too narrow, by our tests."], "values": {"sites": {"Sr": {"Vzz_1e21_V_per_m2": -4.59, "asymmetry": 0.0, "isotope": "87Sr", "quadrupole_coupling_size_MHz": 33.8, "highest_NQR_line_MHz": 5.64}, "Sc": {"Vzz_1e21_V_per_m2": 0.21, "asymmetry": 0.0, "isotope": "45Sc", "quadrupole_coupling_size_MHz": 1.1, "highest_NQR_line_MHz": 0.235}, "Sb": {"Vzz_1e21_V_per_m2": 0.82, "asymmetry": 0.0, "Vzz_axis": "along c (towards a neighbouring O)", "isotope": "121Sb", "quadrupole_coupling_size_MHz": 10.8, "highest_NQR_line_MHz": 3.24}, "O1": {"Vzz_1e21_V_per_m2": 6.74, "asymmetry": 0.0, "isotope": "17O", "quadrupole_coupling_size_MHz": 4.17, "highest_NQR_line_MHz": 1.25}, "O2": {"Vzz_1e21_V_per_m2": 7.26, "asymmetry": 0.08, "isotope": "17O", "quadrupole_coupling_size_MHz": 4.5, "highest_NQR_line_MHz": 1.35}}}, "structure": {"cell": {"a": 5.662, "c": 8.126}, "sites": [["Sr", "4d", 0, 0.5, 0.25], ["Sc", "2a", 0, 0, 0], ["Sb", "2b", 0, 0, 0.5], ["O", "4e", 0, 0, 0.2562], ["O", "8h", 0.2138, 0.2997, 0]], "relaxed_in": "r²SCAN", "starting_structure": "a calculated one from the Open Quantum Materials Database"}, "ground_state": {"method": "r²SCAN", "program": "dft", "energy_above_hull_meV_per_atom": 0, "magnetic_order": "none"}, "notes_on_the_results": {"notes": ["By Löwdin's projections, Sb's p orbital along the axis of Vzz holds 0.60 electrons, and the two across it 0.60 each on average. These counts move charge from anions to cations, so they compare only between sites with like neighbours, and to about 0.03 electron. In our tests an imbalance of under 0.2 electron followed the gradient poorly."]}, "run_times": {"this_property": ["r²SCAN single point with electric field gradients (10 atoms, 300 k-points): 9 s on 4 vCPUs (AMD EPYC).", "r²SCAN single point (10 atoms, 300 k-points): 12 s on 4 vCPUs (AMD EPYC).", "Together these used 84 vCPU-seconds."]}}